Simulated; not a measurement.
{"formula": "UCo4B", "space_group": "P6/mmm", "property": "Bader charges", "method": {"name": "r²SCAN, with Bader's analysis of the density", "program": "our DFT code", "known_error": "In our tests on over 100 crystals, our DFT code's and VASP's mean charges of an element differed by 0.01 e in the median, and by about 0.3 e at most, in perchlorates, where our DFT code's match a calculation with all the electrons."}, "notes": ["Sites are numbered by element in the order of the structure's list, and are given only where an element's atoms differ by 0.05 e or more.", "A Bader charge is not an oxidation state: in a salt it's usually smaller, and in an alloy it also counts how the atoms share the space.", "Our own script averages the atoms' charges, and gives any maximum of the density on a bond between two like atoms of a non-metal or metalloid to those atoms.", "Electrons between the atoms, as in an electride, count as an atom's unless the density has a maximum there.", "The values leave out spin–orbit coupling.", "The remaining notes are on the crystal's structure and ground state.", "r²SCAN puts the magnetic metals Cr, Fe and Co too low in energy beside many of their compounds, so one that has been made can seem unstable, most of all where that element is among its competing phases.", "A partly filled 5f shell has several states in r²SCAN, and a calculation can end in one that is up to 0.1 eV per atom above the lowest, with another gap and another ranking of the magnetic orders. In our tests, r²SCAN's volumes for metals with moments on uranium ran from 4% too small to 7% too large.", "DFT can miss strong correlation in the 5f bands of uranium, so the real states at the Fermi level may be quite different.", "r²SCAN can give a metal moments that are too large, or that the real one lacks, and can choose the wrong order."], "caution": "The crystal's structure or ground state is in some doubt; see the notes after the results.", "structure": {"cell": {"a": 4.927, "c": 6.821}, "sites": [["U", "1a", 0, 0, 0], ["U", "1b", 0, 0, 0.5], ["Co", "2c", "1/3", "2/3", 0], ["Co", "6i", 0.5, 0, 0.2904], ["B", "2d", "1/3", "2/3", 0.5]], "relaxed_in": "r²SCAN", "starting_structure": "a calculated one from the Materials Project"}, "values": {"mean_charges_e": {"U": 1.39, "Co": -0.24, "B": -0.44}, "charges_of_unlike_sites_e": {"U1": 1.35, "U2": 1.42}, "mean_basin_volumes_Å3": {"U": 18.5, "Co": 11.5, "B": 7.4}}, "ground_state": {"method": "r²SCAN", "program": "our DFT code", "energy_above_hull_meV_per_atom": 12, "magnetic_order": "ferrimagnetic"}, "notes_on_the_results": {"notes": ["The remaining notes are on the crystal's structure and ground state.", "The ground state's moments on uranium are the spins alone, without the orbital moments that spin–orbit coupling brings. The real moments on uranium, and their order, may be quite different, and in many such metals they vanish."]}, "run_times": {"this_property": ["Our DFT code, r²SCAN single point with Bader charges (12 atoms, 800 k-points, spin-polarised): 49 s on 16 vCPUs (AMD EPYC)."]}}